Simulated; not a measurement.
{"formula": "HfVCo4", "space_group": "F-43m", "property": "Bader charges", "method": {"name": "r²SCAN, with Bader's analysis of the density", "program": "our DFT code", "known_error": "In our tests on over 100 crystals, our DFT code's and VASP's mean charges of an element differed by 0.01 e in the median, and by about 0.3 e at most, in perchlorates, where our DFT code's match a calculation with all the electrons."}, "notes": ["A Bader charge is not an oxidation state: in a salt it's usually smaller, and in an alloy it also counts how the atoms share the space.", "Our own script averages the atoms' charges, and gives any maximum of the density on a bond between two like atoms of a non-metal or metalloid to those atoms.", "Electrons between the atoms, as in an electride, count as an atom's unless the density has a maximum there.", "The values leave out spin–orbit coupling.", "The remaining notes are on the crystal's structure and ground state.", "r²SCAN puts the magnetic metals Cr, Fe and Co too low in energy beside many of their compounds, so one that has been made can seem unstable, most of all where that element is among its competing phases.", "r²SCAN can give a metal moments that are too large, or that the real one lacks, and can choose the wrong order."], "values": {"mean_charges_e": {"Hf": 1.49, "V": 0.81, "Co": -0.58}, "mean_basin_volumes_Å3": {"Hf": 13.2, "V": 11.7, "Co": 13.1}}, "structure": {"cell": {"a": 6.757}, "sites": [["Hf", "4a", 0, 0, 0], ["V", "4c", 0.25, 0.25, 0.25], ["Co", "16e", 0.6245, 0.6245, 0.6245]], "relaxed_in": "r²SCAN", "starting_structure": "a calculated one from the Alexandria database"}, "ground_state": {"method": "r²SCAN", "program": "our DFT code", "energy_above_hull_meV_per_atom": 79, "magnetic_order": "ferromagnetic"}, "run_times": {"this_property": ["Our DFT code, r²SCAN single point with Bader charges (6 atoms, 11×11×11 k-mesh, spin-polarised): 68 s on 4 vCPUs (Intel Xeon)."]}}